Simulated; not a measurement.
{"formula": "Ge2SbS3", "space_group": "P2_1/m", "property": "lattice thermal conductivity", "of": {"temperature_K": 600}, "method": {"name": "the phonons' Boltzmann equation with three-phonon, four-phonon and isotope scattering but none by electrons, and wave-like tunnelling between branches, on forces from r²SCAN+rVV10", "program": "The DFT code, phono3py 4.13 and FourPhonon 1.3, with our own scripts for the force constants", "known_error": "In our test on six metals, against the lattice's part in published calculations that have the electrons' scattering, three came within 15% and three were about 2 to 4 times too high, and four carbides and nitrides that we checked for their high values were 4 to 9 times too high."}, "notes": ["The crystal is taken as perfectly ordered, and any mixing of its elements on one kind of site, as in a solid solution, would usually lower the conductivity, and greatly if their masses differ widely.", "The conductivity is a mean over directions, for the perfect lattice as it is at 0 K, whether or not that survives to this temperature.", "The force constants were fitted to the forces in 118 randomly displaced supercells, without the long-range forces of Born charges, which need a gap.", "The strongest bonds set the cubic forces' share, which says little of a loosely held atom.", "The carriers' medians are weighted by the heat that each mode carries, and that of the free path needn't be the product of the other two. These medians follow whichever modes still carry the heat, so more scattering can raise them.", "Branches are counted from the lowest at each wavevector.", "The phonons' mesh has 765 wavevectors, and a listed mode's share of the heat is that of all its equivalent wavevectors together. The modes nearest Γ also stand for the longer waves that the mesh misses, so their shares, and those of the lowest frequencies, depend on the mesh. The four-phonon rates are sampled at random, so the lifetime and share of a mode that is scattered mostly that way can be far off.", "Tunnelling between branches is in the conductivity, and is left out of the shares of the heat and of the medians.", "The grains' walls are taken to scatter every phonon.", "An element's sites are numbered in the order in which the structure lists them.", "The heat capacity and the diffusivity too are the vibrations' alone.", "The supercells' electrons are smeared by 0.2 eV, which weakens any anomaly that comes from the Fermi surface.", "Wavevectors q are in the reciprocal axes of the conventional cell.", "The values leave out spin–orbit coupling."], "caution": "Some of these results are doubtful; see the notes after them.", "values": {"conductivity_W_per_m_K": 1.1, "conductivity_by_axis_W_per_m_K": {"a": null, "b": 2.4, "c": null}, "principal_conductivities_W_per_m_K": [null, null, 2.4], "isotopically_pure_conductivity_W_per_m_K": 1.1, "conductivity_in_100_nm_grains_W_per_m_K": 0.97, "frequency_below_which_heat_is_carried_in_100_nm_grains_cm-1": {"50%": 57, "90%": 130}, "percent_of_heat_by_the_lowest_three_branches_in_100_nm_grains": 44, "lattice_thermal_diffusivity_mm2_per_s": 0.62, "isochoric_heat_capacity_MJ_per_m3_K": 1.73, "heat_carriers": {"median_free_path_nm": 5.2, "median_speed_km_per_s": 1.9, "median_lifetime_ps": 2.3, "percent_of_heat_capacity_that_carries_half_the_heat": 2.4}, "frequency_below_which_heat_is_carried_cm-1": {"50%": 49, "90%": 126}, "percent_of_heat_by_frequency_cm-1": {"0 to 20": 13, "20 to 40": 30, "40 to 60": 15, "60 to 80": 11, "80 to 100": 11, "100 to 120": 7, "120 to 140": 6, "140 to 160": 1, "over 160": 4}, "percent_of_heat_by_branch": {"1": 17, "2": 14, "3": 19, "4": 4, "5": 4, "6": 4, "7 to 36": 38}, "modes_that_carry_the_most_heat": [{"branch": 3, "at": "q = (0, 1/17, 0)", "equivalent_wavevectors": 2, "frequency_cm-1": 28, "speed_km_per_s": 4.9, "lifetime_ps": 20, "percent_of_heat": 4.0}, {"branch": 3, "at": "q = (0, 1/17, 1/5)", "equivalent_wavevectors": 4, "frequency_cm-1": 33, "speed_km_per_s": 4.4, "lifetime_ps": 9.7, "percent_of_heat": 2.9}, {"branch": 3, "at": "q = (1/9, 1/17, −1/5)", "equivalent_wavevectors": 4, "frequency_cm-1": 32, "speed_km_per_s": 4.2, "lifetime_ps": 9.4, "percent_of_heat": 2.2}, {"branch": 3, "at": "q = (1/9, 1/17, 0)", "equivalent_wavevectors": 4, "frequency_cm-1": 31, "speed_km_per_s": 4.5, "lifetime_ps": 6.9, "percent_of_heat": 2.0}, {"branch": 2, "at": "q = (0, 0, 1/5)", "equivalent_wavevectors": 2, "frequency_cm-1": 14, "speed_km_per_s": 2.4, "lifetime_ps": 26, "percent_of_heat": 1.6}, {"branch": 1, "at": "q = (1/9, 0, 0)", "equivalent_wavevectors": 2, "frequency_cm-1": 10, "speed_km_per_s": 2.3, "lifetime_ps": 32, "percent_of_heat": 1.2}, {"branch": 2, "at": "q = (0, 1/17, 0)", "equivalent_wavevectors": 2, "frequency_cm-1": 14, "speed_km_per_s": 2.5, "lifetime_ps": 18, "percent_of_heat": 1.0}, {"branch": 3, "at": "q = (1/9, 0, 0)", "equivalent_wavevectors": 2, "frequency_cm-1": 13, "speed_km_per_s": 2.6, "lifetime_ps": 21, "percent_of_heat": 1.0}], "heat_capacity_weighted_anharmonic_linewidth_percent_of_frequency": 7.2, "that_linewidth_without_four_phonon_scattering_percent": 4.6, "cubic_forces_at_classical_thermal_displacements_percent_of_harmonic": 28, "four_phonon_percent_of_heat_carrying_phonons_scattering": 21, "tunnelling_percent_of_conductivity": 15}, "structure": {"cell": {"a": 7.527, "b": 3.557, "c": 10.541, "beta": 89.38}, "sites": [["Ge", "2e", 0.0119, 0.25, 0.3651], ["Ge", "2e", 0.3509, 0.25, 0.0454], ["Sb", "2e", 0.2534, 0.25, 0.7843], ["S", "2e", 0.522, 0.25, 0.2599], ["S", "2e", 0.8292, 0.25, 0.8974], ["S", "2e", 0.8137, 0.25, 0.5449]], "relaxed_in": "r²SCAN+rVV10", "starting_structure": "a calculated one from the Alexandria database"}, "ground_state": {"method": "r²SCAN+rVV10", "program": "dft", "energy_above_hull_meV_per_atom": 120, "magnetic_order": "none"}, "notes_on_the_results": {"notes": ["The direction of the lowest principal value lies 36° from a.", "The lowest value by direction isn't settled, since much of it is tunnelling between modes, which this method overestimates across weakly bound layers or chains. So only the highest counts as a value. The middle principal value, 0.54, may be too high, since 26% of it is tunnelling between modes, which this method overestimates across weakly bound chains or molecules.", "In r²SCAN+rVV10 the crystal has no gap, or one of under 0.1 eV. Heat that electrons carry, which is most of a good metal's, is left out, and so is their scattering of phonons. In our test, InAs, InSb and black phosphorus, whose calculated gaps are under 0.1 eV, came within 13% of their measured conductivities. Cu, TiC and θ-TaN came within 15% of the lattice's part in published calculations that have that scattering, but W was 4 times as high. Al was about 2 to 3.5 times as high as published even without it. TiN, HfN, TaC and NbC, which were checked for their high values, were 4 to 9 times as high as published lattice parts.", "The conductivity would be 32% higher without four-phonon scattering, and 8% lower in the relaxation-time approximation.", "Our own correction for the longest sound waves, which phono3py's mesh samples poorly, gives 8% of the conductivity.", "Tunnelling isn't calculated again for the mean values without four-phonon scattering, with one isotope of each element and in grains, but is held at 0.17 W/(m K).", "By the fitted force constants, the lowest optical mode at Γ is 39 cm⁻¹, with 65% of its kinetic energy on Sb, 20% on S (12% on S1) and 14% on Ge (14% on Ge2); and the lowest mode of the waves that double the cell, at q = (1/2, 0, 1/2), is 20 cm⁻¹, with 50% of its kinetic energy on Ge (34% on Ge1 and 16% on Ge2), 29% on S (15% on S3) and 21% on Sb. Under 40 cm⁻¹ the fit can be off by tens of cm⁻¹, and can hide a weak instability.", "At 600 K its phonons are strongly damped. Heat then also shifts their frequencies, which is left out, and can change the value by a third or more.", "A separate calculation of its harmonic spectrum, by frozen waves, found no imaginary mode at its own wavevectors."]}, "run_times": {"this_property": ["Drawing of randomly displaced supercells: 1 s on 4 vCPUs (AMD EPYC).", "r²SCAN+rVV10 single point, 122 runs: from 18 s (36 atoms, 28 k-points) to 1.7 min (60 atoms, 24 k-points) on 16 vCPUs (AMD EPYC), summing to 75 min.", "phono3py and FourPhonon, phonon Boltzmann transport with three-phonon scattering and randomly sampled four-phonon processes, after a fit of force constants to given forces (12 atoms, 765 three-phonon q-points): 7.8 min on 16 vCPUs (AMD EPYC).", "Together these used 22 vCPU-hours."]}}